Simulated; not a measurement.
{"material": "amorphous B₂Ca₂O₅ on monolayer WSe₂", "family": "amorphous insulators on monolayer channels", "design": {"channel": "WSe2", "host": "B", "guest": "Ca", "share": 0.5, "nitrogen": 0}, "what": "one periodic stack of amorphous B₂Ca₂O₅ and monolayer WSe₂, with two interfaces", "formula": "Ca32W12B32H8O84Se24", "method": "A stack is periodic, with one perfect trigonal prismatic sheet of 12 formula units between the two faces of a film of the insulator. The film was melted and quenched alone by the learned potential PET-MAD, with every mass set to 25 u, and four hydrogens on each face, which extra anions balance (two H₂O in an oxide). Restraints kept it within 21 Å, the anions apart, and each hydrogen on an anion near its face. That potential, with D3's dispersion, laid the sheet on the film and set the stack's height. Then r²SCAN+rVV10 relaxed its atoms for up to about eight steps at Γ, and r²SCAN at one other k-point lined up the sheet and the film's middle by the potentials at their atoms. The insulator's edges are medians over 6 cells of the glass alone, which PET-MAD quenched and r²SCAN relaxed. They are from PBE0 with 1/ε∞ of exact exchange, in one snapshot of PET-MAD's zero-point and 300 K vibrations. The sheet is cut from the 2H crystal, as r²SCAN+rVV10 relaxes that. Its edges are the free sheet's in HSE06, each moved as spin–orbit coupling moves r²SCAN's. The code is our DFT code, but for the crystal, the spin–orbit shifts and the glass's ε∞, which are VASP's.", "check_against_measurements": {"summary": "This method failed its check, against 20 barriers for holes by photoemission on MoS₂ and WS₂ of one or more layers. A change of insulator was 1.31 eV off (root mean square), where 0.5 was allowed and predicting no change gives 1.28. The values were 1.0 eV off, and the worst, one each of TiO₂ and ZnO, 2.5 eV. Three changes of channel on silica were 0.95 eV off, against 0.57. Six conduction edges by internal photoemission were from 0.4 eV too low to 1.4 eV too high. These figures are from before hydrogen was tethered to the anions in the melt. The channel's gap, which the barrier for electrons subtracts, is unchecked, as are the density, the permittivity and the bonds.", "properties": {}}, "caveats": ["The barriers rest on the dipoles of the film's faces, which the potential and the assumed amount of hydrogen set, and the standard errors leave that out. The potential feels no long-range field, and nothing keeps a film unpolarised. So a stack's barriers are for the film's middle, between faces whose own can differ by 2 eV. An insulator that is grown on a sheet may meet it quite differently, and its screening of the sheet's gap isn't included.", "A stack has a gap if r²SCAN gives it over 0.3 eV at its one k-point. The others are averaged in, and the mean is unsound if they are the majority.", "By our own rule, a cell is partly crystallised if its cations' strongest Bragg peak is over half a perfect crystal's. Glassy ones have 0.15 to 0.4 of it, and some lie between.", "The hybrid's gaps of these glasses can miss those of real films by about 2 eV either way. Silica's is 9.9 eV against a measured 8.9 (Afanas'ev and Stesmans, 2000).", "The quick quench leaves defects in some films, such as molecules of water, or silicon with under four anions."], "this_stack": {"electron_barrier_ev": 3.129, "hole_barrier_ev": 2.354, "r2scan_gap_at_one_k_point_ev": 2.041}, "mean_of_all_stacks": {"electron_barrier_ev": 2.714, "hole_barrier_ev": 2.768, "percent_with_a_gap": 100.0}, "partly_crystallised": false, "strongest_bragg_peak_of_the_cations": 0.151, "closest_pair_across_without_hydrogen": {"atoms": "Se–O", "angstrom": 3.1}, "hydrogens_on_no_anion": 0, "oxygens_with_two_or_more_hydrogens": 1, "quench_ps": 14.7, "structure_from_learned_potential": {"lattice_angstrom": [[11.424, 0.0, 0.0], [-5.712, 9.894, 0.0], [0.0, 0.0, 26.498]], "sites_fractional": [["W", 0.1597, 0.6558, 0.061], ["Se", 0.8277, 0.3224, 0.9979], ["Se", 0.8266, 0.3233, 0.1234], ["W", 0.3271, 0.9897, 0.0618], ["Se", 0.9938, 0.6563, 0.9978], ["Se", 0.9925, 0.655, 0.1236], ["W", 0.1599, 0.156, 0.0614], ["Se", 0.8271, 0.8227, 0.9978], ["Se", 0.8253, 0.8219, 0.1234], ["W", 0.3266, 0.4892, 0.0605], ["Se", 0.9939, 0.1562, 0.9983], ["Se", 0.9926, 0.1557, 0.1237], ["W", 0.4939, 0.8228, 0.061], ["Se", 0.16, 0.4896, 0.998], ["Se", 0.1605, 0.4893, 0.1234], ["W", 0.4934, 0.3225, 0.0604], ["Se", 0.1594, 0.9884, 0.9999], ["Se", 0.1594, 0.9888, 0.1244], ["W", 0.6599, 0.6555, 0.0603], ["Se", 0.3256, 0.3216, 0.998], ["Se", 0.3275, 0.3232, 0.1233], ["W", 0.8264, 0.9893, 0.0608], ["Se", 0.4931, 0.6561, 0.9978], ["Se", 0.4936, 0.6553, 0.1233], ["W", 0.6604, 0.1561, 0.0608], ["Se", 0.3266, 0.8235, 0.999], ["Se", 0.3269, 0.8223, 0.1239], ["W", 0.8266, 0.4891, 0.0602], ["Se", 0.4929, 0.1552, 0.9983], ["Se", 0.4943, 0.1572, 0.1238], ["W", 0.9924, 0.8215, 0.0613], ["Se", 0.6596, 0.4889, 0.9974], ["Se", 0.6601, 0.4888, 0.1226], ["W", 0.9936, 0.3229, 0.0609], ["Se", 0.6601, 0.9893, 0.9981], ["Se", 0.6602, 0.9896, 0.1236], ["Ca", 0.5791, 0.2699, 0.6019], ["O", 0.8177, 0.4476, 0.7625], ["B", 0.6998, 0.0937, 0.5241], ["O", 0.4875, 0.6787, 0.445], ["Ca", 0.2432, 0.4988, 0.7223], ["Ca", 0.3768, 0.4572, 0.625], ["B", 0.4354, 0.3984, 0.7544], ["O", 0.2251, 0.8478, 0.2546], ["O", 0.9608, 0.2336, 0.803], ["Ca", 0.8276, 0.0316, 0.7545], ["O", 0.6584, 0.1433, 0.5609], ["B", 0.9083, 0.7298, 0.5698], ["O", 0.8266, 0.6632, 0.7558], ["O", 0.3272, 0.4454, 0.2469], ["Ca", 0.9276, 0.8126, 0.6868], ["Ca", 0.8583, 0.7177, 0.8394], ["B", 0.0596, 0.3612, 0.818], ["O", 0.4756, 0.269, 0.402], ["Ca", 0.8314, 0.0508, 0.4372], ["O", 0.1937, 0.5613, 0.5362], ["O", 0.6698, 0.1087, 0.7559], ["O", 0.5787, 0.1269, 0.313], ["Ca", 0.2288, 0.0864, 0.4195], ["O", 0.3337, 0.7067, 0.8825], ["O", 0.9287, 0.7401, 0.3498], ["O", 0.5115, 0.4611, 0.3511], ["Ca", 0.5107, 0.5883, 0.2873], ["O", 0.0214, 0.4423, 0.8429], ["O", 0.7934, 0.19, 0.2761], ["O", 0.3641, 0.7895, 0.4185], ["O", 0.66, 0.6114, 0.2288], ["O", 0.0049, 0.8401, 0.6002], ["B", 0.965, 0.2279, 0.5406], ["O", 0.9237, 0.4303, 0.2918], ["O", 0.157, 0.2944, 0.6767], ["O", 0.0163, 0.0047, 0.7386], ["O", 0.6412, 0.8777, 0.604], ["B", 0.9042, 0.3188, 0.268], ["Ca", 0.1772, 0.7353, 0.7048], ["O", 0.4304, 0.4287, 0.8692], ["Ca", 0.0408, 0.6723, 0.2932], ["O", 0.9004, 0.2434, 0.3879], ["B", 0.1876, 0.2527, 0.5112], ["Ca", 0.8352, 0.4937, 0.4794], ["O", 0.4282, 0.4621, 0.7118], ["B", 0.2748, 0.8022, 0.3828], ["O", 0.5435, 0.7667, 0.7683], ["O", 0.3023, 0.9332, 0.377], ["B", 0.3386, 0.6398, 0.542], ["Ca", 0.2485, 0.2468, 0.8368], ["O", 0.5799, 0.4746, 0.5882], ["O", 0.313, 0.7103, 0.7689], ["O", 0.6647, 0.7854, 0.3332], ["O", 0.9723, 0.624, 0.6635], ["O", 0.6328, 0.0034, 0.487], ["O", 0.6728, 0.5258, 0.8619], ["O", 0.046, 0.9169, 0.4629], ["Ca", 0.0651, 0.5165, 0.6122], ["O", 0.8032, 0.8417, 0.4592], ["O", 0.5973, 0.6636, 0.6338], ["B", 0.666, 0.0914, 0.2942], ["B", 0.6678, 0.8057, 0.6386], ["O", 0.1211, 0.0282, 0.2746], ["Ca", 0.7608, 0.3146, 0.3557], ["O", 0.9111, 0.1707, 0.6867], ["O", 0.1807, 0.6933, 0.3584], ["O", 0.2626, 0.2588, 0.4721], ["O", 0.4828, 0.2429, 0.5242], ["O", 0.6247, 0.4635, 0.4521], ["B", 0.5471, 0.4755, 0.8433], ["Ca", 0.5143, 0.0298, 0.4247], ["Ca", 0.6346, 0.6512, 0.7239], ["Ca", 0.069, 0.4781, 0.3874], ["O", 0.6455, 0.9604, 0.2928], ["O", 0.1324, 0.0067, 0.812], ["O", 0.4098, 0.5756, 0.5481], ["O", 0.081, 0.8209, 0.8692], ["O", 0.6709, 0.283, 0.4362], ["O", 0.2464, 0.5632, 0.4487], ["Ca", 0.3407, 0.0374, 0.3021], ["O", 0.7748, 0.7021, 0.5728], ["B", 0.2882, 0.1856, 0.582], ["Ca", 0.7824, 0.1002, 0.6188], ["O", 0.0332, 0.4071, 0.6901], ["O", 0.3587, 0.2667, 0.7649], ["B", 0.3754, 0.1209, 0.516], ["B", 0.8904, 0.5861, 0.7605], ["O", 0.6522, 0.9575, 0.3828], ["B", 0.4404, 0.3266, 0.361], ["O", 0.0273, 0.6607, 0.7706], ["B", 0.9966, 0.2203, 0.365], ["B", 0.1463, 0.9509, 0.857], ["Ca", 0.607, 0.7974, 0.52], ["O", 0.4711, 0.9058, 0.7221], ["O", 0.533, 0.4917, 0.7896], ["O", 0.7955, 0.412, 0.633], ["O", 0.0202, 0.4754, 0.4739], ["O", 0.9511, 0.6631, 0.5404], ["Ca", 0.1831, 0.2517, 0.2866], ["O", 0.2432, 0.0592, 0.8861], ["Ca", 0.8024, 0.2983, 0.8214], ["Ca", 0.466, 0.4293, 0.5102], ["O", 0.1092, 0.3293, 0.346], ["Ca", 0.1498, 0.6686, 0.8378], ["B", 0.9067, 0.6568, 0.3891], ["Ca", 0.9116, 0.9066, 0.314], ["B", 0.1294, 0.8609, 0.6231], ["O", 0.2682, 0.0738, 0.5532], ["O", 0.9991, 0.3215, 0.2335], ["O", 0.3512, 0.2197, 0.6265], ["O", 0.1975, 0.4097, 0.8079], ["B", 0.0347, 0.2869, 0.683], ["O", 0.2077, 0.8184, 0.6016], ["B", 0.9151, 0.8278, 0.4545], ["O", 0.9785, 0.2941, 0.5827], ["Ca", 0.2208, 0.1419, 0.6986], ["O", 0.7544, 0.5943, 0.653], ["Ca", 0.1704, 0.845, 0.5185], ["B", 0.008, 0.9709, 0.7877], ["O", 0.2435, 0.2698, 0.5612], ["O", 0.3338, 0.2276, 0.335], ["O", 0.3503, 0.0324, 0.4779], ["Ca", 0.6484, 0.6541, 0.4059], ["B", 0.7858, 0.6782, 0.2342], ["O", 0.9102, 0.7482, 0.2438], ["O", 0.0625, 0.2393, 0.5062], ["B", 0.3722, 0.6793, 0.4379], ["O", 0.6748, 0.3122, 0.8859], ["Ca", 0.4013, 0.6038, 0.8322], ["B", 0.6509, 0.8997, 0.3389], ["O", 0.6028, 0.0975, 0.6697], ["O", 0.3944, 0.7746, 0.5388], ["B", 0.6734, 0.5996, 0.609], ["O", 0.2811, 0.6361, 0.6549], ["O", 0.8387, 0.119, 0.525], ["O", 0.9793, 0.0907, 0.3637], ["B", 0.5832, 0.0415, 0.717], ["O", 0.1553, 0.9187, 0.6701], ["B", 0.5914, 0.3396, 0.4328], ["O", 0.8814, 0.6941, 0.437], ["O", 0.8917, 0.9166, 0.8142], ["O", 0.8907, 0.5309, 0.387], ["B", 0.1482, 0.5297, 0.4871], ["Ca", 0.42, 0.8434, 0.6209], ["B", 0.8412, 0.5404, 0.6496], ["B", 0.4466, 0.7957, 0.7547], ["O", 0.751, 0.8613, 0.6793], ["Ca", 0.8076, 0.3052, 0.7032], ["H", 0.2574, 0.8319, 0.2233], ["H", 0.288, 0.461, 0.2174], ["H", 0.1166, 0.9674, 0.2483], ["H", 0.9573, 0.2434, 0.2117], ["H", 0.626, 0.2687, 0.9162], ["H", 0.2511, 0.0332, 0.9201], ["H", 0.3541, 0.7393, 0.9165], ["H", 0.6717, 0.3997, 0.8813]]}, "structure_after_r2scan": {"lattice_angstrom": [[11.424, 0.0, 0.0], [-5.712, 9.894, 0.0], [0.0, 0.0, 26.498]], "sites_fractional": [["W", 0.1676, 0.6345, 0.0667], ["Se", 0.8353, 0.3016, 0.0034], ["Se", 0.8352, 0.3023, 0.1297], ["W", 0.3349, 0.9691, 0.0676], ["Se", 0.0018, 0.6353, 0.0034], ["Se", 0.001, 0.6344, 0.1299], ["W", 0.1687, 0.1354, 0.0671], ["Se", 0.8354, 0.8017, 0.0034], ["Se", 0.8342, 0.8019, 0.1291], ["W", 0.3354, 0.4692, 0.0666], ["Se", 0.0026, 0.1357, 0.0037], ["Se", 0.0012, 0.135, 0.1296], ["W", 0.5028, 0.8017, 0.0667], ["Se", 0.1685, 0.4688, 0.0034], ["Se", 0.1685, 0.4687, 0.1296], ["W", 0.5016, 0.302, 0.0665], ["Se", 0.168, 0.968, 0.0048], ["Se", 0.1676, 0.9681, 0.1305], ["W", 0.6678, 0.6346, 0.0663], ["Se", 0.3346, 0.3018, 0.0036], ["Se", 0.3356, 0.3027, 0.13], ["W", 0.835, 0.9687, 0.0663], ["Se", 0.5015, 0.6351, 0.0031], ["Se", 0.5024, 0.6351, 0.1299], ["W", 0.6688, 0.1352, 0.0667], ["Se", 0.3351, 0.8027, 0.0048], ["Se", 0.3355, 0.8011, 0.1297], ["W", 0.8349, 0.4683, 0.0662], ["Se", 0.5012, 0.1347, 0.004], ["Se", 0.5025, 0.1361, 0.1301], ["W", 0.0015, 0.8013, 0.067], ["Se", 0.668, 0.4683, 0.0032], ["Se", 0.6684, 0.468, 0.1291], ["W", 0.0019, 0.3023, 0.0667], ["Se", 0.6684, 0.9686, 0.0035], ["Se", 0.6689, 0.9687, 0.1298], ["Ca", 0.5716, 0.2772, 0.5958], ["O", 0.8066, 0.4428, 0.7617], ["B", 0.6867, 0.0922, 0.5233], ["O", 0.4872, 0.6763, 0.4489], ["Ca", 0.2318, 0.5016, 0.7208], ["Ca", 0.3669, 0.4516, 0.6232], ["B", 0.4185, 0.3964, 0.7542], ["O", 0.2521, 0.8699, 0.2499], ["O", 0.954, 0.2291, 0.8045], ["Ca", 0.8173, 0.0297, 0.7526], ["O", 0.6394, 0.1367, 0.5599], ["B", 0.8932, 0.7391, 0.5654], ["O", 0.8064, 0.6533, 0.7524], ["O", 0.3322, 0.4917, 0.2475], ["Ca", 0.9147, 0.8117, 0.6862], ["Ca", 0.8502, 0.7091, 0.8362], ["B", 0.0477, 0.3602, 0.818], ["O", 0.4693, 0.285, 0.3971], ["Ca", 0.8349, 0.0576, 0.4395], ["O", 0.1797, 0.5719, 0.5335], ["O", 0.6612, 0.1086, 0.756], ["O", 0.5925, 0.1216, 0.3218], ["Ca", 0.2132, 0.0973, 0.4164], ["O", 0.3206, 0.7034, 0.8832], ["O", 0.0005, 0.7859, 0.3487], ["O", 0.5295, 0.4857, 0.3472], ["Ca", 0.5283, 0.6122, 0.2841], ["O", 0.0046, 0.4383, 0.8423], ["O", 0.7883, 0.2358, 0.2744], ["O", 0.3746, 0.7962, 0.4195], ["O", 0.6761, 0.6088, 0.2299], ["O", 0.9882, 0.8412, 0.5991], ["B", 0.9525, 0.2292, 0.5412], ["O", 0.9828, 0.4452, 0.2921], ["O", 0.1461, 0.2956, 0.6751], ["O", 0.0095, 0.0041, 0.7397], ["O", 0.6267, 0.8788, 0.6054], ["B", 0.9284, 0.3237, 0.2709], ["Ca", 0.1632, 0.7385, 0.7055], ["O", 0.4156, 0.4242, 0.8695], ["Ca", 0.0789, 0.69, 0.2914], ["O", 0.9158, 0.2437, 0.382], ["B", 0.1737, 0.2537, 0.5104], ["Ca", 0.8372, 0.5132, 0.4708], ["O", 0.4141, 0.4591, 0.7108], ["B", 0.2967, 0.8046, 0.3782], ["O", 0.5251, 0.7625, 0.7675], ["O", 0.3165, 0.9315, 0.37], ["B", 0.3249, 0.6418, 0.5418], ["Ca", 0.2293, 0.2466, 0.8363], ["O", 0.5684, 0.4788, 0.5851], ["O", 0.2968, 0.7115, 0.769], ["O", 0.6955, 0.8021, 0.3276], ["O", 0.9596, 0.6242, 0.6635], ["O", 0.6283, 0.0092, 0.4837], ["O", 0.6589, 0.5236, 0.8608], ["O", 0.0448, 0.9218, 0.4611], ["Ca", 0.0575, 0.5219, 0.6119], ["O", 0.8022, 0.8471, 0.4623], ["O", 0.5834, 0.6637, 0.6334], ["B", 0.6909, 0.1126, 0.2974], ["B", 0.6533, 0.8056, 0.6393], ["O", 0.1338, 0.052, 0.2689], ["Ca", 0.7838, 0.3363, 0.3542], ["O", 0.9, 0.1706, 0.6856], ["O", 0.2194, 0.6922, 0.3512], ["O", 0.2495, 0.265, 0.4707], ["O", 0.4783, 0.2539, 0.5175], ["O", 0.6216, 0.476, 0.4486], ["B", 0.5318, 0.4722, 0.8432], ["Ca", 0.5187, 0.0393, 0.4182], ["Ca", 0.6185, 0.6486, 0.7233], ["Ca", 0.0913, 0.4801, 0.3811], ["O", 0.7099, 0.0025, 0.2948], ["O", 0.1122, 0.0104, 0.8176], ["O", 0.3867, 0.569, 0.5491], ["O", 0.0714, 0.8191, 0.8699], ["O", 0.6717, 0.3011, 0.4283], ["O", 0.2473, 0.5697, 0.4487], ["Ca", 0.3627, 0.0546, 0.2998], ["O", 0.7584, 0.7093, 0.5698], ["B", 0.2798, 0.1844, 0.5788], ["Ca", 0.7688, 0.1005, 0.6181], ["O", 0.0215, 0.4072, 0.6893], ["O", 0.34, 0.2647, 0.765], ["B", 0.3734, 0.1298, 0.5096], ["B", 0.8742, 0.581, 0.7589], ["O", 0.6611, 0.9497, 0.3832], ["B", 0.4579, 0.3488, 0.3526], ["O", 0.0091, 0.6616, 0.7721], ["B", 0.0184, 0.2164, 0.3683], ["B", 0.1356, 0.9501, 0.8592], ["Ca", 0.6046, 0.8006, 0.5217], ["O", 0.4576, 0.9085, 0.7235], ["O", 0.5151, 0.4896, 0.7897], ["O", 0.7847, 0.4148, 0.6304], ["O", 0.0163, 0.4824, 0.4665], ["O", 0.9366, 0.6796, 0.5326], ["Ca", 0.2087, 0.2799, 0.2799], ["O", 0.2417, 0.0555, 0.8866], ["Ca", 0.7882, 0.2903, 0.8202], ["Ca", 0.4561, 0.4397, 0.5048], ["O", 0.1381, 0.3202, 0.3514], ["Ca", 0.1371, 0.6647, 0.8372], ["B", 0.9369, 0.6862, 0.3825], ["Ca", 0.9392, 0.9217, 0.3137], ["B", 0.1134, 0.8602, 0.6204], ["O", 0.269, 0.0791, 0.5485], ["O", 0.0038, 0.276, 0.2445], ["O", 0.3428, 0.2186, 0.6235], ["O", 0.1865, 0.4148, 0.8073], ["B", 0.0234, 0.2873, 0.6818], ["O", 0.1905, 0.8179, 0.5977], ["B", 0.9134, 0.836, 0.452], ["O", 0.9668, 0.3, 0.5821], ["Ca", 0.2093, 0.142, 0.6963], ["O", 0.7452, 0.5992, 0.6492], ["Ca", 0.1682, 0.8541, 0.5143], ["B", 0.9925, 0.9677, 0.7888], ["O", 0.226, 0.2628, 0.5601], ["O", 0.3735, 0.2583, 0.3178], ["O", 0.3467, 0.0428, 0.4709], ["Ca", 0.6509, 0.6695, 0.4051], ["B", 0.8012, 0.6752, 0.2373], ["O", 0.9257, 0.7448, 0.2468], ["O", 0.0475, 0.2396, 0.5056], ["B", 0.3757, 0.6835, 0.4396], ["O", 0.6672, 0.3129, 0.8866], ["Ca", 0.3892, 0.603, 0.8318], ["B", 0.6837, 0.916, 0.3379], ["O", 0.5927, 0.0963, 0.6698], ["O", 0.3888, 0.7775, 0.5388], ["B", 0.6609, 0.6035, 0.6066], ["O", 0.2665, 0.6445, 0.6557], ["O", 0.8257, 0.1158, 0.5281], ["O", 0.9992, 0.0861, 0.3742], ["B", 0.5725, 0.0416, 0.7173], ["O", 0.1419, 0.918, 0.6677], ["B", 0.5875, 0.3536, 0.4275], ["O", 0.8769, 0.71, 0.4255], ["O", 0.8705, 0.9037, 0.8115], ["O", 0.9146, 0.5575, 0.3786], ["B", 0.1415, 0.5374, 0.4837], ["Ca", 0.4072, 0.8501, 0.6199], ["B", 0.8299, 0.5431, 0.6472], ["B", 0.4306, 0.7958, 0.7547], ["O", 0.7372, 0.8598, 0.6801], ["Ca", 0.7951, 0.3062, 0.7008], ["H", 0.2953, 0.8519, 0.2222], ["H", 0.274, 0.5135, 0.2286], ["H", 0.1323, 0.9956, 0.2414], ["H", 0.9433, 0.1915, 0.228], ["H", 0.5915, 0.2557, 0.9078], ["H", 0.2632, 0.0239, 0.917], ["H", 0.3427, 0.7416, 0.9163], ["H", 0.6619, 0.3989, 0.8805]]}, "definitions": "The barrier for holes is the channel's valence edge less the insulator's, and that for electrons is the insulator's conduction edge less the channel's. By our own rule, the glass's valence edge passes over one filled level for every 20 anions, which in oxides usually puts it 0.2 to 0.7 eV under the highest, and with nitrogen can put it further. Its conduction edge passes over up to as many empty levels that are spread over fewer than ten atoms.", "run_times": ["r²SCAN and HSE06 on the channel in our DFT code, 2 runs (3 to 12 atoms): 24 to 45 s each on 16 vCPUs (AMD EPYC, Intel Xeon).", "melt, quench and vibrations of the glass with PET-MAD, 6 runs (126 atoms): 2,785 to 2,914 s each on 4 vCPUs (AMD EPYC).", "r²SCAN relaxation of the glass in our DFT code, 6 runs (126 atoms): 351 to 1,269 s each on 16 vCPUs (AMD EPYC).", "levels of the glass in our DFT code, once with HSE06 and twice with dielectric-dependent PBE0, 6 runs (126 atoms): 346 to 601 s each on 16 vCPUs (AMD EPYC, Intel Xeon).", "melt and quench of the film with PET-MAD, 16 runs (156 atoms): 1,121 to 3,226 s each on 4 vCPUs (AMD EPYC, Intel Xeon).", "relaxation of the sheet on the film with PET-MAD and D3, 16 runs (192 atoms): 488 to 885 s each on 4 vCPUs (AMD EPYC).", "r²SCAN+rVV10 relaxation of the stack in our DFT code, 16 runs (192 atoms): 88 to 141 s each on 16 vCPUs (AMD EPYC)."]}